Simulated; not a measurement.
{"film": "amorphous In₂O₃", "defect": "none", "method": "Plane-wave PAW DFT in VASP 6.6.1, with the potentials In_d, Ga_d_GW, Zn, O and H, at 450 eV, in a periodic amorphous cell of about 72 metal atoms, made self-consistent at the one k-point (¼, ¼, ¼). Each run begins with a rough one in PBEsol, which in a charged cell gives a BRMIX warning, as it starts from neutral atoms. Every run is a single point at a structure that r²SCAN relaxed in our DFT code, in a cell that a learned potential had quenched. r²SCAN and LAK are meta-GGAs, and HSE06 is a screened hybrid. A quadrupole coupling, as NMR sees it, is C_Q = eQV_zz/h, where V_zz is the largest principal value in size of the electric field gradient at the nucleus, with the atoms at rest and no spin. η is that tensor's asymmetry, from 0 to 1, and near 1 the sign of C_Q means little. Q is 2.85783 for ²H, −25.58 for ¹⁷O, 772 for ¹¹⁵In, 107 for ⁷¹Ga and 122 for ⁶⁷Zn, in mb (Pyykkö, Mol. Phys. 116, 1328, 2018), the last good to 8%. The cores are frozen, so their polarisation is left out. Semicore r²SCAN frees the s and p shells under the metals' d shells, with their _sv_GW potentials at 520 eV. In, Ga and Zn count as bonded to O within 2.65, 2.35 and 2.5 Å, and to H within 2.45, 2.2 and 2.25, and H to O within 1.3.", "film's_making": "The film is modelled by 7 cubic, periodic and stoichiometric cells of 180 atoms, with no surface and no hydrogen of their own. A learned potential cooled each from a melt, at 30 K/ps from 1,900 to 700 K, at no pressure. Most compositions were cooled more slowly, but those like this one then tend to crystallise. 5 more of this film's cells were dropped for beginning to crystallise. r²SCAN relaxed the cells to zero pressure, though a cube keeps a shear stress of about 1 GPa, and aged them: it put a vacancy (neutral, and +2) or a proton at each O, or a hydride beside each metal atom, relaxed, undid that and relaxed again, and kept any form that was over 0.04 eV lower with no O–O or metal–metal bond. A wider search can still find lower ones. A sputtered or ALD film isn't made so, and its structure may differ.", "known_errors": "Against PySCF's r²SCAN with all electrons in 11 small molecules, the gradients at In, Ga and Zn were on average 10 to 12% too small with the usual potentials, and 2 to 4% with semicore ones, which free the next s and p shells. With either they were about 4% too small at O, and 3% too large at H. In four cells of amorphous InGaZnO₄, semicore potentials raised In's by 10%, Ga's by 9% and Zn's by 4%. No value here is corrected for that. In five defects' cells with the usual potentials, a cutoff of 600 eV or four k-points moved an element's in r²SCAN by under 1% on average. No larger cell was tried, and no second code has repeated a film.", "lab_check": "Against seven measured couplings of Zn, Ga and O in crystalline oxides and hydroxides, r²SCAN's median miss was 20%, which misses our bar of 15%, LAK's 20% and HSE06's 18%. r²SCAN's were 20 to 26% too small at three Ga, 43% at the one Zn, and up to 17% too large at three O. With semicore potentials, which we tried afterwards, its median miss was 18%. We found none at In or H, or in a film.", "series": "Quadrupole couplings: perfect cells of amorphous In₂O₃", "cell": {"name": "cell 1", "atoms": "In72 O108", "side_Å": 13.46, "film's_density_g/cm³": 6.77}, "¹¹⁵In": {"columns": "the atom (and its neighbours), its shortest and longest bonds in Å, C_Q in MHz in r²SCAN, LAK, HSE06 and semicore r²SCAN, and η in r²SCAN", "rows": ["0 (5 O) 2.12 2.18 145 144 152 169 0.97", "1 (6 O) 2.04 2.41 -282 -281 -296 -290 0.61", "2 (5 O) 2.00 2.50 -390 -389 -413 -408 0.17", "3 (4 O) 2.05 2.12 186 185 194 207 0.66", "4 (5 O) 2.06 2.29 381 377 402 413 0.74", "5 (6 O) 2.04 2.39 272 268 286 285 0.93", "6 (5 O) 2.05 2.21 157 156 166 189 0.99", "7 (5 O) 2.05 2.24 -277 -276 -294 -307 0.56", "8 (6 O) 2.10 2.29 173 173 182 165 0.96", "9 (5 O) 2.02 2.21 200 199 210 211 0.74", "10 (6 O) 2.12 2.40 -181 -180 -191 -185 0.56", "11 (5 O) 2.06 2.23 198 196 210 219 0.71", "12 (6 O) 2.09 2.41 262 261 277 280 0.57", "13 (6 O) 2.09 2.24 -93 -93 -98 -106 0.68", "14 (6 O) 2.08 2.31 237 234 248 253 0.38", "15 (6 O) 2.14 2.30 -168 -167 -176 -173 0.69", "16 (5 O) 2.06 2.33 102 102 106 105 0.13", "17 (6 O) 2.09 2.35 -164 -162 -172 -170 0.23", "18 (6 O) 2.10 2.30 -213 -212 -225 -231 0.60", "19 (5 O) 2.09 2.28 267 264 283 302 0.60", "20 (6 O) 2.13 2.30 104 104 109 114 0.50", "21 (6 O) 2.05 2.47 208 205 217 229 0.39", "22 (6 O) 2.09 2.53 -270 -268 -285 -283 0.60", "23 (5 O) 2.08 2.29 109 -109 115 121 1.00", "24 (6 O) 2.01 2.48 -259 -257 -273 -275 0.66", "25 (5 O) 2.06 2.18 199 198 209 212 0.83", "26 (6 O) 2.09 2.36 -159 -158 -166 164 0.94", "27 (5 O) 2.05 2.22 160 157 167 184 0.40", "28 (5 O) 2.02 2.49 -231 -231 -245 -247 0.67", "29 (5 O) 2.10 2.18 297 292 314 319 0.12", "30 (6 O) 2.12 2.25 -127 -125 -134 139 0.96", "31 (5 O) 2.10 2.20 170 166 177 199 0.34", "32 (6 O) 2.05 2.40 -182 -178 -191 -184 0.79", "33 (6 O) 2.13 2.18 -113 -111 -119 -119 0.65", "34 (6 O) 2.11 2.27 -69 -66 -73 -76 0.47", "35 (6 O) 2.03 2.26 182 180 193 185 0.92", "36 (6 O) 2.09 2.35 238 237 253 255 0.87", "37 (5 O) 2.04 2.22 178 176 186 197 0.51", "38 (6 O) 2.07 2.34 246 244 259 266 0.77", "39 (6 O) 2.10 2.30 180 178 190 202 0.80", "40 (6 O) 2.13 2.29 155 154 162 173 0.40", "41 (5 O) 2.09 2.16 195 193 206 217 0.40", "42 (5 O) 2.04 2.22 -219 -216 -230 244 0.92", "43 (5 O) 2.07 2.21 147 145 154 161 0.19", "44 (6 O) 2.12 2.37 -156 -156 -166 -175 0.29", "45 (6 O) 2.10 2.27 -78 -78 -81 -95 0.30", "46 (5 O) 2.07 2.33 -246 -244 -261 -272 0.88", "47 (5 O) 2.09 2.22 196 193 204 220 0.87", "48 (5 O) 2.07 2.34 -149 -149 -158 -167 0.73", "49 (5 O) 2.08 2.21 183 182 192 193 0.79", "50 (5 O) 2.04 2.20 -229 -226 -241 -243 0.66", "51 (6 O) 2.03 2.36 -278 -276 -291 -287 0.64", "52 (5 O) 2.08 2.21 149 149 160 171 0.46", "53 (5 O) 2.04 2.35 308 302 323 333 0.70", "54 (6 O) 2.08 2.54 139 139 143 -144 0.94", "55 (5 O) 2.08 2.22 241 238 254 268 0.44", "56 (6 O) 2.10 2.52 271 269 285 295 0.16", "57 (6 O) 2.08 2.50 198 198 208 207 0.41", "58 (5 O) 2.04 2.36 -284 -282 -299 -295 0.06", "59 (5 O) 2.02 2.60 -315 -313 -334 -334 0.98", "60 (6 O) 2.11 2.29 -134 133 -142 143 1.00", "61 (6 O) 2.08 2.37 -195 -194 -203 -195 0.74", "62 (6 O) 2.11 2.56 -212 -210 -221 -215 0.63", "63 (5 O) 2.08 2.21 -189 -187 -200 -203 0.62", "64 (5 O) 2.08 2.20 114 112 123 128 0.28", "65 (5 O) 2.04 2.24 304 301 318 327 0.52", "66 (5 O) 2.07 2.26 174 172 182 194 0.79", "67 (7 O) 2.18 2.42 -144 -142 -151 -147 0.49", "68 (5 O) 2.08 2.24 -269 -267 -285 -288 0.97", "69 (6 O) 2.16 2.30 -126 -124 -133 -143 0.71", "70 (5 O) 2.06 2.17 122 121 128 128 0.97", "71 (6 O) 2.07 2.34 -142 -140 -149 -136 0.33"], "mean_size_of_C_Q_MHz": {"all": {"r²SCAN": 198, "LAK": 197, "HSE06": 209, "semicore r²SCAN": 214}, "the 35 with 5 O": {"r²SCAN": 214, "LAK": 212, "HSE06": 226, "semicore r²SCAN": 234}, "the 35 with 6 O": {"r²SCAN": 185, "LAK": 183, "HSE06": 194, "semicore r²SCAN": 195}}}, "¹⁷O": {"columns": "the atom (and its neighbours), its shortest and longest bonds in Å, C_Q in MHz in r²SCAN, LAK, HSE06 and semicore r²SCAN, and η in r²SCAN", "rows": ["72 (In3) 2.11 2.14 4.80 4.53 5.04 4.78 0.50", "73 (In4) 2.11 2.26 1.70 1.50 1.88 1.70 0.64", "74 (In3) 2.07 2.12 5.55 5.09 5.90 5.55 0.41", "75 (In4) 2.10 2.29 2.77 2.70 2.85 2.73 0.54", "76 (In4) 2.09 2.52 2.34 2.11 2.53 2.33 0.18", "77 (In4) 2.13 2.49 3.41 3.14 3.64 3.39 0.36", "78 (In4) 2.18 2.22 -1.75 -1.72 -1.77 -1.74 0.99", "79 (In4) 2.12 2.26 3.97 3.74 4.19 3.97 0.80", "80 (In4) 2.08 2.18 -2.05 -1.97 -2.14 -2.02 0.55", "81 (In3) 2.03 2.22 2.36 2.13 2.57 2.35 0.70", "82 (In3) 2.11 2.21 4.94 4.52 5.31 4.95 0.50", "83 (In3) 2.07 2.13 3.90 3.55 4.19 3.88 0.53", "84 (In4) 2.08 2.25 1.29 1.17 1.39 1.27 0.91", "85 (In4) 2.15 2.60 3.40 3.13 3.62 3.40 0.75", "86 (In4) 2.07 2.47 5.56 5.22 5.83 5.55 0.45", "87 (In4) 2.09 2.36 -2.06 -1.95 -2.15 -2.04 0.75", "88 (In4) 2.11 2.18 3.08 2.73 3.35 3.07 0.37", "89 (In4) 2.08 2.56 2.98 2.81 3.14 2.97 0.79", "90 (In3) 2.10 2.13 4.28 3.97 4.54 4.28 0.74", "91 (In3) 2.00 2.14 5.29 4.80 5.64 5.28 0.38", "92 (In3) 2.14 2.18 4.64 4.32 4.92 4.64 0.18", "93 (In4) 2.17 2.27 3.98 3.69 4.23 3.98 0.18", "94 (In3) 2.04 2.18 3.43 3.11 3.70 3.43 0.52", "95 (In3) 2.02 2.22 -4.67 -4.23 -4.99 -4.66 0.94", "96 (In4) 2.14 2.35 -2.18 -2.06 -2.32 -2.16 0.84", "97 (In3) 2.05 2.15 5.22 4.75 5.54 5.20 0.32", "98 (In3) 2.14 2.15 3.83 3.53 4.07 3.82 0.39", "99 (In4) 2.14 2.24 -1.71 -1.60 -1.82 -1.71 0.38", "100 (In3) 2.12 2.19 4.30 3.89 4.61 4.31 0.41", "101 (In4) 2.04 2.29 -3.91 -3.66 -4.11 -3.86 0.18", "102 (In4) 2.13 2.50 2.00 1.84 2.16 1.99 0.85", "103 (In4) 2.08 2.41 1.66 1.52 1.80 1.64 0.41", "104 (In3) 2.04 2.10 3.78 3.42 4.07 3.77 0.13", "105 (In4) 2.10 2.21 2.09 1.97 2.19 2.07 0.43", "106 (In4) 2.09 2.28 2.43 2.29 2.52 2.41 0.40", "107 (In4) 2.05 2.34 -3.20 -3.07 3.35 -3.17 0.97", "108 (In4) 2.14 2.30 1.02 0.95 1.09 1.01 0.46", "109 (In4) 2.15 2.32 -1.36 1.27 -1.45 -1.34 0.94", "110 (In4) 2.22 2.38 -2.25 -2.15 -2.36 -2.23 0.76", "111 (In4) 2.14 2.36 -2.51 -2.40 -2.66 -2.50 0.55", "112 (In4) 2.16 2.35 1.28 1.19 1.35 1.28 0.23", "113 (In4) 2.11 2.36 3.25 3.08 3.39 3.23 0.83", "114 (In3) 2.05 2.11 4.31 3.91 4.65 4.31 0.81", "115 (In3) 2.04 2.10 4.96 4.58 5.23 4.93 0.24", "116 (In3) 2.08 2.11 4.52 4.18 4.75 4.51 0.58", "117 (In4) 2.08 2.40 4.03 3.78 4.21 4.01 0.23", "118 (In3) 2.06 2.13 4.35 3.81 4.72 4.34 0.74", "119 (In3) 2.08 2.20 2.81 2.50 3.06 2.81 0.72", "120 (In3) 2.04 2.10 3.55 3.23 3.78 3.55 0.15", "121 (In4) 2.11 2.37 -2.98 -2.82 -3.13 -2.95 0.79", "122 (In4) 2.09 2.33 1.21 1.13 1.29 1.21 0.62", "123 (In4) 2.12 2.27 2.46 2.31 2.59 2.44 0.56", "124 (In4) 2.05 2.20 3.06 2.92 3.15 3.05 0.84", "125 (In4) 2.07 2.21 -1.57 -1.43 -1.66 -1.56 0.44", "126 (In3) 2.09 2.25 4.96 4.64 5.24 4.96 0.83", "127 (In4) 2.13 2.34 -2.07 -1.94 -2.16 -2.07 0.82", "128 (In4) 2.15 2.34 4.73 4.40 4.97 4.72 0.46", "129 (In3) 2.11 2.18 4.50 4.25 4.73 4.49 0.61", "130 (In3) 2.09 2.22 -2.99 -2.79 -3.20 -2.98 0.27", "131 (In4) 2.12 2.40 1.96 1.88 -2.00 1.94 0.95", "132 (In4) 2.11 2.23 -2.09 -1.96 -2.20 -2.08 0.92", "133 (In4) 2.17 2.33 2.50 2.41 2.56 2.49 0.64", "134 (In4) 2.12 2.48 2.71 2.54 2.87 2.69 0.67", "135 (In4) 2.10 2.53 4.76 4.32 5.08 4.76 0.57", "136 (In3) 2.08 2.16 3.91 3.50 4.22 3.91 0.19", "137 (In4) 2.15 2.35 3.64 3.41 3.85 3.64 0.21", "138 (In4) 2.12 2.31 3.47 3.24 3.71 3.47 0.27", "139 (In4) 2.13 2.28 -1.04 -0.99 -1.07 -1.02 0.32", "140 (In4) 2.18 2.33 -2.64 -2.41 -2.88 -2.64 0.96", "141 (In3) 2.02 2.11 4.77 4.35 5.09 4.76 0.41", "142 (In4) 2.13 2.35 -2.12 -2.04 -2.20 -2.09 0.62", "143 (In4) 2.09 2.24 2.97 2.83 3.04 2.94 0.64", "144 (In3) 2.07 2.17 5.93 5.55 6.20 5.90 0.82", "145 (In4) 2.12 2.30 2.09 1.99 2.15 2.08 0.41", "146 (In4) 2.15 2.30 2.74 2.58 2.92 2.73 0.49", "147 (In4) 2.14 2.28 -1.59 -1.50 -1.71 -1.58 0.49", "148 (In4) 2.07 2.33 -2.05 -1.90 -2.20 -2.03 0.55", "149 (In3) 2.09 2.11 5.74 5.33 6.06 5.74 0.28", "150 (In4) 2.03 2.21 -2.52 -2.41 -2.60 -2.51 0.65", "151 (In4) 2.10 2.30 3.24 3.02 3.46 3.24 0.23", "152 (In4) 2.06 2.41 -1.76 -1.58 -1.92 -1.74 0.71", "153 (In4) 2.16 2.30 1.42 1.38 1.48 1.41 0.92", "154 (In3) 2.05 2.09 5.22 4.75 5.48 5.19 0.25", "155 (In3) 2.01 2.10 6.40 5.99 6.66 6.38 0.12", "156 (In4) 2.18 2.26 1.75 -1.65 1.90 1.75 0.99", "157 (In4) 2.09 2.34 1.67 1.62 1.72 1.64 0.50", "158 (In3) 2.09 2.23 2.26 2.11 2.32 2.25 0.78", "159 (In3) 2.02 2.16 4.58 4.10 4.92 4.57 0.18", "160 (In4) 2.13 2.50 1.32 1.26 1.38 1.31 0.57", "161 (In4) 2.13 2.29 2.56 2.41 2.70 2.55 0.37", "162 (In4) 2.05 2.30 2.20 2.07 2.32 2.18 0.69", "163 (In4) 2.08 2.23 -2.83 -2.65 -2.99 -2.80 0.33", "164 (In3) 2.06 2.15 5.19 4.67 5.52 5.19 0.66", "165 (In3) 2.08 2.10 -2.29 -2.04 -2.49 -2.29 0.81", "166 (In4) 2.08 2.39 2.00 1.92 2.08 1.99 0.26", "167 (In4) 2.05 2.42 1.58 1.43 1.69 1.57 0.86", "168 (In3) 2.04 2.09 3.66 3.24 3.99 3.67 0.49", "169 (In4) 2.11 2.22 1.99 1.91 2.06 1.97 0.45", "170 (In3) 2.07 2.14 -4.07 -3.80 -4.30 -4.05 0.89", "171 (In4) 2.18 2.33 -1.21 -1.13 -1.32 -1.21 0.60", "172 (In4) 2.08 2.26 2.02 1.83 2.15 2.00 0.19", "173 (In4) 2.11 2.37 1.59 1.57 1.61 1.57 0.48", "174 (In3) 2.08 2.20 3.47 3.19 3.69 3.46 0.81", "175 (In4) 2.15 2.19 2.32 2.18 2.38 2.30 0.43", "176 (In4) 2.08 2.54 -2.78 -2.60 -2.93 -2.75 0.59", "177 (In4) 2.15 2.35 2.11 2.01 2.20 2.10 0.83", "178 (In4) 2.12 2.25 -2.46 -2.33 -2.58 -2.44 0.21", "179 (In4) 2.13 2.35 2.93 2.79 3.09 2.91 0.93"], "mean_size_of_C_Q_MHz": {"all": {"r²SCAN": 3.07, "LAK": 2.85, "HSE06": 3.25, "semicore r²SCAN": 3.06}, "the 36 with 3 metals": {"r²SCAN": 4.32, "LAK": 3.95, "HSE06": 4.59, "semicore r²SCAN": 4.31}, "the 72 with 4 metals": {"r²SCAN": 2.44, "LAK": 2.29, "HSE06": 2.58, "semicore r²SCAN": 2.43}}}, "run_times": ["r²SCAN ground state, with core levels and field gradients, in VASP (180 atoms): 620 s on 16 vCPUs (Intel Xeon).", "LAK ground state, with core levels and field gradients, in VASP (180 atoms): 4,996 s on 16 vCPUs (AMD EPYC).", "HSE06 ground state, with core levels and field gradients, in VASP (180 atoms): 2,808 s on 16 vCPUs (AMD EPYC).", "semicore r²SCAN ground state, with core levels and field gradients, in VASP (180 atoms): 1,704 s on 16 vCPUs (AMD EPYC)."]}